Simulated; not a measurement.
{"subject": "Diffusion of Li along the (10-11)[1-210] symmetric tilt boundary of Ru (hcp)", "series": ["Solutes and the host's own atoms diffusing along the (10-11)[1-210] symmetric tilt boundary of Ru (hcp), in which the moving element changes", "Diffusion of Li along grain boundaries of Ru (hcp), in which the boundary changes", "Diffusion of Li along the (10-11)[1-210] symmetric tilt boundary of metals, in which the host changes"], "method": "Plane-wave PAW r²SCAN, at a cutoff of 450 eV, with no spin–orbit coupling, zero-point energy, tunnelling or entropy. The periodic cell has 140 sites and one defect, 8.3 Å from its images. Its size is fixed, as are the atoms at its second boundary, 14.4 Å away. The perfect crystal's cell has 96 sites, and meshes that are about as dense. A learned potential proposed the defect's forms and the hops between them, some of several atoms at once, within about 4.5 Å of the boundary. An optimiser of ours then relaxed on r²SCAN's forces the forms that might be lowest, and the forms and saddles of the lowest routes, aiming at 0.03 eV/Å, on 6 k-points and with a Gaussian smearing of 0.25 eV. Those runs had no spin. It passed by those of the host's hops that the potential, corrected by the case's DFT results, put about 0.3 eV or more under their route's top. Hops in which atoms pass from site to site in a ring round the cell were left out. Each relaxed hop was traced from end to end, in steps that move no atom by more than about 1 Å, so a short one may have no points but its ends and its top. No frequencies were calculated. Each energy is a single point on 29 k-points, with a search for lower electronic states, extrapolated from a smearing of 0.15 eV. There the program solves a few k-points and interpolates to the rest, and the search's trials take a coarser mesh. The other methods are such single points on r²SCAN's deciding structures, on 29 k-points, scaled to their own volume of Ru: PBEsol (360 eV, lengths × 0.9954) and RPBE (360 eV, lengths × 1.0116). Lengths, charges and moments are r²SCAN's. A route is a chain of hops that carries Li on without end, at least partly along the named direction, and its migration barrier is its highest point over that defect's lowest form. A guest and its vacancy or extra atom travel together, within about half the cell's width, so routes on which they part are left out. Each activation energy counts from the lowest state in its own cell, so where the boundary binds the mover it can have a higher one than the crystal and still carry more. An activation energy adds the cost of forming that defect from the lowest state of Li in the same cell, with the host's atoms taken from or given to the perfect crystal.", "known_errors": "In random cases without a gap, a second search, twice as hard and on another potential, changed the easiest direction's value by 0.03 eV on average (2% of the mean value), and by over 0.1 eV in 4 of 32, and the other direction's by 0.02 eV on average (1% of the mean value), and by over 0.1 eV in 3 of 32. In tests, mostly of metals' grain boundaries, a new search in a cell of about twice the area changed the easiest direction's value by 0.15 eV on average (8% of the mean value), and by over 0.1 eV in 7 of 12, and the other direction's by 0.13 eV on average (6% of the mean value), and by over 0.1 eV in 3 of 11. One ordered boundary or interface at 0 K isn't a real one, which is more disordered and has many routes.", "lab_check": "This sort missed its lab check, of activation energies in metals. Differences between guests in one metal were off by 0.41 eV, or 148% of their measured size. Differences between metals' self-diffusion were off by 0.50 eV, or 54% of their measured size. Most guests' measurements are of the triple product, which includes segregation, and were compared with the route's top over the guest in the perfect crystal. The median of three of our higher-energy boundaries stood for a polycrystal. Each was taken in its easiest direction, though a real polycrystal needs the harder ones too.", "clean_boundary": {"method": "r²SCAN", "crystal": "hcp", "disorientation_deg": 57.59, "energy_J_m2": 0.591, "excess_volume_A": 0.06, "work_of_separation_J_m2": 5.73, "roomiest_hole_radius_A": 1.89, "roomiest_hole_radius_in_the_bulk_A": 1.89, "repeat_in_coincidence_cells": 1, "found_by": "A search of 1,969 trials on interatomic potentials, ranked by the learned PET-MAD, varied the grains' slide, the boundary's number of atoms and its repeat, at the crystal's composition. r²SCAN relaxed the lowest candidates, and this is the lowest of those that ended soundly, or the simplest that ties with it."}, "in_the_perfect_crystal": [{"defect": "Li on a site", "searched": {"PET-MAD": {"starts": 5, "forms": 1}, "r²SCAN": {"forms": 1}}, "forms": [{"form": "A", "Li": {"neighbours_A": {"Ru": [2.65, 2.65, 2.65, 2.65, 2.65, 2.65, 2.71, 2.71, 2.71, 2.71, 2.71, 2.72]}, "next_atom_beyond_those_A": 3.77, "Voronoi_volume_A3": 13.6, "from_the_nearest_Ru_site_A": 0.0, "Bader_charge_e": 0.83}, "over_the_lowest_form_eV": {"r²SCAN": 0.0}}], "lowest_form_over_the_lowest_state_of_Li_here_eV": {"r²SCAN": 0.0, "PBEsol": 0.0, "RPBE": 0.0}}, {"defect": "Li in place of Ru, with one Ru vacancy", "searched": {"PET-MAD": {"starts": 40, "forms": 9, "paths": 34}, "r²SCAN": {"forms": 8, "paths": 2, "further_tops_looked_at": 3}}, "forms": [{"form": "A", "Li": {"neighbours_A": {"Ru": [2.62, 2.62, 2.67, 2.67, 2.67, 2.7, 2.7, 2.7, 2.7, 2.75, 2.75]}, "next_atom_beyond_those_A": 3.71, "Voronoi_volume_A3": 14.9, "from_the_nearest_Ru_site_A": 0.07, "Bader_charge_e": 0.83}, "emptiest_Ru_site_before_it_was_emptied": {"neighbours_A": {"Ru": [2.64, 2.64, 2.64, 2.64, 2.64, 2.64, 2.7, 2.7, 2.7, 2.7, 2.7, 2.7]}, "next_atom_beyond_those_A": 3.78, "Voronoi_volume_A3": 13.5}, "nearest_atom_to_that_site_now_A": 2.57, "Li_to_that_A": 2.57, "over_the_lowest_form_eV": {"r²SCAN": 0.0}}, {"form": "B", "Li": {"neighbours_A": {"Ru": [2.64, 2.64, 2.64, 2.64, 2.67, 2.67, 2.69, 2.71, 2.73, 2.74, 2.79]}, "next_atom_beyond_those_A": 3.71, "Voronoi_volume_A3": 14.9, "from_the_nearest_Ru_site_A": 0.06, "Bader_charge_e": 0.83}, "emptiest_Ru_site_before_it_was_emptied": {"neighbours_A": {"Ru": [2.64, 2.64, 2.64, 2.64, 2.64, 2.64, 2.7, 2.7, 2.7, 2.7, 2.7, 2.7]}, "next_atom_beyond_those_A": 3.78, "Voronoi_volume_A3": 13.5}, "nearest_atom_to_that_site_now_A": 2.6, "Li_to_that_A": 2.65, "over_the_lowest_form_eV": {"r²SCAN": 0.06}}, {"form": "C", "Li": {"neighbours_A": {"Ru": [2.65, 2.65, 2.65, 2.65, 2.66, 2.66, 2.7, 2.7, 2.72, 2.72, 2.72, 2.72]}, "next_atom_beyond_those_A": 3.76, "Voronoi_volume_A3": 13.6, "from_the_nearest_Ru_site_A": 0.02, "Bader_charge_e": 0.83}, "emptiest_Ru_site_before_it_was_emptied": {"neighbours_A": {"Ru": [2.64, 2.64, 2.64, 2.64, 2.64, 2.64, 2.7, 2.7, 2.7, 2.7, 2.7, 2.7]}, "next_atom_beyond_those_A": 3.78, "Voronoi_volume_A3": 13.5}, "nearest_atom_to_that_site_now_A": 2.61, "Li_to_that_A": 4.7, "over_the_lowest_form_eV": {"r²SCAN": 0.1}}], "lowest_form_over_the_lowest_state_of_Li_here_eV": {"r²SCAN": 2.66, "PBEsol": 2.86, "RPBE": 2.48}, "main_hops": [{"hop": 1, "between_forms": ["A", "A"], "atoms_that_move_A": [["Li", 2.5]], "Li_at_the_top": {"neighbours_A": {"Ru": [2.41, 2.42, 2.42, 2.42]}, "next_atom_beyond_those_A": 2.97, "Voronoi_volume_A3": 17.0, "Bader_charge_e": 0.84}, "top_over_its_two_ends_eV": {"r²SCAN": [0.62, 0.62]}, "top_over_the_lowest_form_eV": {"r²SCAN": 0.62}}, {"hop": 2, "between_forms": ["A", "B"], "atoms_that_move_A": [["Ru", 2.64]], "Ru_at_the_top": {"neighbours_A": {"Li": [2.4], "Ru": [2.4, 2.47, 2.5]}, "next_atom_beyond_those_A": 2.84, "Voronoi_volume_A3": 17.1, "Bader_charge_e": -0.05}, "top_over_its_two_ends_eV": {"r²SCAN": [1.96, 1.9]}, "top_over_the_lowest_form_eV": {"r²SCAN": 1.96}}], "lowest_route_in_any_direction": {"hops_in_a_repeat": 6, "repeat_A": 4.26, "highest_hop": 2, "migration_barrier_eV": {"r²SCAN": 1.96, "PBEsol": 2.02, "RPBE": 1.83}}}, {"defect": "Li as an interstitial, or on a site beside an interstitial Ru atom", "searched": {"PET-MAD": {"starts": 35, "forms": 1, "paths": 8}, "r²SCAN": {"forms": 1, "paths": 1}}, "forms": [{"form": "A", "Li": {"neighbours_A": {"Ru": [2.07, 2.07, 2.07, 2.07, 2.07, 2.08]}, "next_atom_beyond_those_A": 3.3, "Voronoi_volume_A3": 8.9, "from_the_nearest_Ru_site_A": 1.89, "Bader_charge_e": 0.74}, "over_the_lowest_form_eV": {"r²SCAN": 0.0}}], "lowest_form_over_the_lowest_state_of_Li_here_eV": {"r²SCAN": 3.49, "PBEsol": 3.54, "RPBE": 3.48}, "main_hops": [{"hop": 1, "between_forms": ["A", "A"], "atoms_that_move_A": [["Li", 2.13]], "Li_at_the_top": {"neighbours_A": {"Ru": [1.91, 1.91, 1.92]}, "next_atom_beyond_those_A": 2.62, "Voronoi_volume_A3": 9.8, "Bader_charge_e": 0.76}, "top_over_its_two_ends_eV": {"r²SCAN": [0.9, 0.9]}, "top_over_the_lowest_form_eV": {"r²SCAN": 0.9}}], "lowest_route_in_any_direction": {"hops_in_a_repeat": 2, "repeat_A": 4.26, "highest_hop": 1, "migration_barrier_eV": {"r²SCAN": 0.9, "PBEsol": 0.92, "RPBE": 0.85}}}], "at_the_boundary": [{"defect": "Li on a site", "searched": {"PET-MAD": {"starts": 22, "forms": 6}, "r²SCAN": {"forms": 4}}, "forms": [{"form": "A", "Li": {"height_A": 0.0, "neighbours_A": {"Ru": [2.53, 2.53, 2.6, 2.6, 2.6, 2.6, 2.61, 2.65, 2.65, 2.69, 2.7]}, "next_atom_beyond_those_A": 3.7, "Voronoi_volume_A3": 13.0, "from_the_nearest_Ru_site_A": 0.07, "Bader_charge_e": 0.82}, "over_the_lowest_form_eV": {"r²SCAN": 0.0}}], "lowest_form_over_the_lowest_state_of_Li_here_eV": {"r²SCAN": 0.0, "PBEsol": 0.0, "RPBE": 0.0}}, {"defect": "Li in place of Ru, with one Ru vacancy", "searched": {"PET-MAD": {"starts": 134, "forms": 109, "paths": 315}, "r²SCAN": {"forms": 15, "paths": 10, "further_tops_looked_at": 2}}, "forms": [{"form": "A", "Li": {"height_A": 0.0, "neighbours_A": {"Ru": [2.49, 2.49, 2.57, 2.57, 2.61, 2.64, 2.65, 2.65, 2.69, 2.78]}, "next_atom_beyond_those_A": 3.54, "Voronoi_volume_A3": 14.1, "from_the_nearest_Ru_site_A": 0.1, "Bader_charge_e": 0.83}, "emptiest_Ru_site_before_it_was_emptied": {"height_A": 0.0, "neighbours_A": {"Ru": [2.53, 2.53, 2.61, 2.61, 2.61, 2.61, 2.62, 2.62, 2.62, 2.7, 2.7]}, "next_atom_beyond_those_A": 3.7, "Voronoi_volume_A3": 13.0}, "nearest_atom_to_that_site_now_A": 2.39, "Li_to_that_A": 2.61, "over_the_lowest_form_eV": {"r²SCAN": 0.0}}, {"form": "B", "Li": {"height_A": 2.01, "neighbours_A": {"Ru": [2.65, 2.65, 2.66, 2.7, 2.7, 2.76, 2.76, 2.82, 2.82, 2.86, 2.86]}, "next_atom_beyond_those_A": 3.49, "Voronoi_volume_A3": 15.9, "from_the_nearest_Ru_site_A": 0.27, "Bader_charge_e": 0.84}, "emptiest_Ru_site_before_it_was_emptied": {"height_A": 0.0, "neighbours_A": {"Ru": [2.53, 2.53, 2.61, 2.61, 2.61, 2.61, 2.62, 2.62, 2.62, 2.7, 2.7]}, "next_atom_beyond_those_A": 3.7, "Voronoi_volume_A3": 13.0}, "nearest_atom_to_that_site_now_A": 2.26, "Li_to_that_A": 2.26, "over_the_lowest_form_eV": {"r²SCAN": 0.07}}, {"form": "C", "Li": {"height_A": 1.85, "neighbours_A": {"Ru": [2.58, 2.61, 2.66, 2.68, 2.69, 2.7, 2.71, 2.73, 2.74, 2.76, 2.77]}, "next_atom_beyond_those_A": 3.67, "Voronoi_volume_A3": 14.8, "from_the_nearest_Ru_site_A": 0.09, "Bader_charge_e": 0.83}, "emptiest_Ru_site_before_it_was_emptied": {"height_A": 0.0, "neighbours_A": {"Ru": [2.53, 2.53, 2.61, 2.61, 2.61, 2.61, 2.62, 2.62, 2.62, 2.7, 2.7]}, "next_atom_beyond_those_A": 3.7, "Voronoi_volume_A3": 13.0}, "nearest_atom_to_that_site_now_A": 2.41, "Li_to_that_A": 2.57, "over_the_lowest_form_eV": {"r²SCAN": 0.23}}, {"form": "D", "Li": {"height_A": 0.01, "neighbours_A": {"Ru": [2.49, 2.52, 2.59, 2.6, 2.6, 2.63, 2.63, 2.64, 2.65, 2.69, 2.69]}, "next_atom_beyond_those_A": 3.67, "Voronoi_volume_A3": 13.0, "from_the_nearest_Ru_site_A": 0.05, "Bader_charge_e": 0.82}, "emptiest_Ru_site_before_it_was_emptied": {"height_A": 2.28, "neighbours_A": {"Ru": [2.53, 2.61, 2.63, 2.63, 2.68, 2.68, 2.68, 2.68, 2.7, 2.7, 2.89, 2.89]}, "next_atom_beyond_those_A": 3.7, "Voronoi_volume_A3": 13.7}, "nearest_atom_to_that_site_now_A": 2.38, "Li_to_that_A": 4.57, "over_the_lowest_form_eV": {"r²SCAN": 0.43}}, {"form": "E", "Li": {"height_A": 0.08, "neighbours_A": {"Ru": [2.51, 2.56, 2.59, 2.6, 2.6, 2.62, 2.65, 2.66, 2.71, 2.73]}, "next_atom_beyond_those_A": 3.62, "Voronoi_volume_A3": 14.5, "from_the_nearest_Ru_site_A": 0.16, "Bader_charge_e": 0.83}, "emptiest_Ru_site_before_it_was_emptied": {"height_A": 1.88, "neighbours_A": {"Ru": [2.61, 2.61, 2.61, 2.67, 2.68, 2.68, 2.7, 2.7, 2.72, 2.72, 2.72, 2.72]}, "next_atom_beyond_those_A": 3.76, "Voronoi_volume_A3": 13.6}, "nearest_atom_to_that_site_now_A": 2.47, "Li_to_that_A": 2.47, "over_the_lowest_form_eV": {"r²SCAN": 0.55}}, {"form": "F", "Li": {"height_A": 0.05, "neighbours_A": {"Ru": [2.59, 2.6, 2.62, 2.72, 2.74, 2.75, 2.75, 2.78, 2.86, 2.86, 2.93, 2.94]}, "next_atom_beyond_those_A": 3.63, "Voronoi_volume_A3": 15.4, "from_the_nearest_Ru_site_A": 0.05, "Bader_charge_e": 0.84}, "emptiest_Ru_site_before_it_was_emptied": {"height_A": 1.88, "neighbours_A": {"Ru": [2.61, 2.61, 2.61, 2.67, 2.68, 2.68, 2.7, 2.7, 2.72, 2.72, 2.72, 2.72]}, "next_atom_beyond_those_A": 3.76, "Voronoi_volume_A3": 13.6}, "nearest_atom_to_that_site_now_A": 2.48, "Li_to_that_A": 2.68, "over_the_lowest_form_eV": {"r²SCAN": 0.81}}, {"form": "G", "Li": {"height_A": 1.89, "neighbours_A": {"Ru": [2.58, 2.6, 2.6, 2.66, 2.68, 2.69, 2.73, 2.74, 2.76, 2.76, 2.78]}, "next_atom_beyond_those_A": 3.65, "Voronoi_volume_A3": 15.0, "from_the_nearest_Ru_site_A": 0.13, "Bader_charge_e": 0.83}, "emptiest_Ru_site_before_it_was_emptied": {"height_A": 0.0, "neighbours_A": {"Ru": [2.62, 2.62, 2.62, 2.7, 2.7, 2.72, 2.72, 2.72, 2.72, 2.89, 2.89, 2.89, 2.89]}, "next_atom_beyond_those_A": 3.77, "Voronoi_volume_A3": 14.1}, "nearest_atom_to_that_site_now_A": 2.56, "Li_to_that_A": 2.65, "over_the_lowest_form_eV": {"r²SCAN": 0.99}}], "lowest_form_over_the_lowest_state_of_Li_here_eV": {"r²SCAN": 1.99, "PBEsol": 2.14, "RPBE": 1.87}, "main_hops": [{"hop": 1, "between_forms": ["C", "E"], "atoms_that_move_A": [["Li", 2.43]], "Li_at_the_top": {"height_A": 0.8, "neighbours_A": {"Ru": [2.33, 2.42, 2.43, 2.45]}, "next_atom_beyond_those_A": 2.81, "Voronoi_volume_A3": 16.5, "Bader_charge_e": 0.84}, "top_over_its_two_ends_eV": {"r²SCAN": [0.76, 0.43]}, "top_over_the_lowest_form_eV": {"r²SCAN": 0.99}}, {"hop": 2, "between_forms": ["F", "G"], "atoms_that_move_A": [["Li", 2.61]], "Li_at_the_top": {"height_A": 1.09, "neighbours_A": {"Ru": [2.39, 2.42, 2.47, 2.47]}, "next_atom_beyond_those_A": 2.87, "Voronoi_volume_A3": 17.3, "Bader_charge_e": 0.84}, "top_over_its_two_ends_eV": {"r²SCAN": [0.65, 0.47]}, "top_over_the_lowest_form_eV": {"r²SCAN": 1.46}}, {"hop": 3, "between_forms": ["D", "D"], "atoms_that_move_A": [["Ru", 2.64]], "Ru_at_the_top": {"height_A": 2.1, "neighbours_A": {"Ru": [2.43, 2.53, 2.54, 2.55, 2.62, 2.64, 2.68, 2.7]}, "next_atom_beyond_those_A": 3.46, "Voronoi_volume_A3": 16.3, "Bader_charge_e": 0.06}, "top_over_its_two_ends_eV": {"r²SCAN": [1.35, 1.35]}, "top_over_the_lowest_form_eV": {"r²SCAN": 1.77}}, {"hop": 4, "between_forms": ["D", "E"], "atoms_that_move_A": [["Ru", 2.51]], "Ru_at_the_top": {"height_A": 1.9, "neighbours_A": {"Ru": [2.51, 2.52, 2.52, 2.53]}, "next_atom_beyond_those_A": 2.86, "Voronoi_volume_A3": 17.2, "Bader_charge_e": 0.01}, "top_over_its_two_ends_eV": {"r²SCAN": [1.39, 1.26]}, "top_over_the_lowest_form_eV": {"r²SCAN": 1.82}}, {"hop": 5, "between_forms": ["C", "G"], "atoms_that_move_A": [["Ru", 2.63]], "Ru_at_the_top": {"height_A": 0.1, "neighbours_A": {"Li": [2.41], "Ru": [2.41, 2.49, 2.5]}, "next_atom_beyond_those_A": 2.77, "Voronoi_volume_A3": 16.9, "Bader_charge_e": -0.06}, "top_over_its_two_ends_eV": {"r²SCAN": [2.17, 1.41]}, "top_over_the_lowest_form_eV": {"r²SCAN": 2.4}}], "lowest_route_along_[1-210]": {"hops_in_a_repeat": 6, "repeat_A": {"[1-210]": 2.7, "[10-1-2]": 0.0}, "highest_hop": 4, "migration_barrier_eV": {"r²SCAN": 1.82, "PBEsol": 1.9, "RPBE": 1.67}}, "lowest_route_along_[10-1-2]": {"hops_in_a_repeat": 9, "repeat_A": {"[1-210]": 1.35, "[10-1-2]": 4.86}, "highest_hop": 5, "migration_barrier_eV": {"r²SCAN": 2.4, "PBEsol": 2.5, "RPBE": 2.22}}}, {"defect": "Li as an interstitial, or on a site beside an interstitial Ru atom", "searched": {"PET-MAD": {"starts": 120, "forms": 24, "paths": 55}, "r²SCAN": {"forms": 3, "paths": 3, "further_tops_looked_at": 2}}, "forms": [{"form": "A", "Li": {"height_A": 1.43, "neighbours_A": {"Ru": [2.01, 2.08, 2.08, 2.28, 2.28]}, "next_atom_beyond_those_A": 2.62, "Voronoi_volume_A3": 10.3, "from_the_nearest_Ru_site_A": 1.45, "Bader_charge_e": 0.77}, "over_the_lowest_form_eV": {"r²SCAN": 0.0}}, {"form": "B", "Li": {"height_A": 2.87, "neighbours_A": {"Ru": [2.04, 2.1, 2.1, 2.16, 2.16, 2.22]}, "next_atom_beyond_those_A": 2.87, "Voronoi_volume_A3": 9.5, "from_the_nearest_Ru_site_A": 1.68, "Bader_charge_e": 0.76}, "over_the_lowest_form_eV": {"r²SCAN": 0.75}}, {"form": "C", "Li": {"height_A": 0.55, "neighbours_A": {"Ru": [1.97, 2.01, 2.01, 2.34, 2.34, 2.53, 2.55]}, "next_atom_beyond_those_A": 3.05, "Voronoi_volume_A3": 10.1, "from_the_nearest_Ru_site_A": 1.5, "Bader_charge_e": 0.76}, "over_the_lowest_form_eV": {"r²SCAN": 1.06}}], "lowest_form_over_the_lowest_state_of_Li_here_eV": {"r²SCAN": 2.88, "PBEsol": 2.94, "RPBE": 2.82}, "main_hops": [{"hop": 1, "between_forms": ["A", "C"], "atoms_that_move_A": [["Li", 1.89]], "Li_at_the_top": {"height_A": 0.78, "neighbours_A": {"Ru": [1.96, 1.97, 2.12, 2.31]}, "next_atom_beyond_those_A": 2.48, "Voronoi_volume_A3": 10.7, "Bader_charge_e": 0.77}, "top_over_its_two_ends_eV": {"r²SCAN": [1.09, 0.03]}, "top_over_the_lowest_form_eV": {"r²SCAN": 1.09}}, {"hop": 2, "between_forms": ["A", "B"], "atoms_that_move_A": [["Li", 3.16]], "Li_at_the_top": {"height_A": 2.01, "neighbours_A": {"Ru": [2.01, 2.02]}, "next_atom_beyond_those_A": 2.41, "Voronoi_volume_A3": 11.4, "Bader_charge_e": 0.79}, "top_over_its_two_ends_eV": {"r²SCAN": [1.63, 0.88]}, "top_over_the_lowest_form_eV": {"r²SCAN": 1.63}}, {"hop": 3, "between_forms": ["A", "B"], "atoms_that_move_A": [["Li", 2.8]], "Li_at_the_top": {"height_A": 2.51, "neighbours_A": {"Ru": [1.93, 1.93, 1.96]}, "next_atom_beyond_those_A": 2.52, "Voronoi_volume_A3": 10.0, "Bader_charge_e": 0.76}, "top_over_its_two_ends_eV": {"r²SCAN": [1.69, 0.94]}, "top_over_the_lowest_form_eV": {"r²SCAN": 1.69}}], "lowest_route_along_[1-210]": {"hops_in_a_repeat": 2, "repeat_A": {"[1-210]": 2.7, "[10-1-2]": 0.0}, "highest_hop": 1, "migration_barrier_eV": {"r²SCAN": 1.09, "PBEsol": 1.12, "RPBE": 1.02}}, "lowest_route_along_[10-1-2]": {"hops_in_a_repeat": 2, "repeat_A": {"[1-210]": 1.35, "[10-1-2]": 4.86}, "highest_hop": 3, "migration_barrier_eV": {"r²SCAN": 1.69, "PBEsol": 1.74, "RPBE": 1.63}}}], "result": {"in the perfect crystal": {"carried_in_r²SCAN_by": "Li as an interstitial, or on a site beside an interstitial Ru atom", "activation_energy_eV": {"r²SCAN": 4.4, "PBEsol": 4.46, "RPBE": 4.32}}, "along [1-210]": {"carried_in_r²SCAN_by": "Li in place of Ru, with one Ru vacancy", "activation_energy_eV": {"r²SCAN": 3.8, "PBEsol": 4.04, "RPBE": 3.54}}, "along [10-1-2]": {"carried_in_r²SCAN_by": "Li in place of Ru, with one Ru vacancy", "activation_energy_eV": {"r²SCAN": 4.39, "PBEsol": 4.64, "RPBE": 4.08}}, "easiest_top_over_the_lowest_state_in_the_perfect_crystal_eV": {"r²SCAN": 3.21, "PBEsol": 3.42, "RPBE": 3.01}, "easiest_direction_less_the_perfect_crystal_eV": {"r²SCAN": -0.59, "PBEsol": -0.42, "RPBE": -0.78}, "with_the_segregation_energy_counted": {"about": "That difference plus the segregation energy is the change in the activation energy of the flux of Li, while it's dilute and in equilibrium with the perfect crystal. A strongly bound one soon fills its sites, and then gains less."}, "log10_rates": {"about": "The common logarithm of (kT/h) exp(−E/kT), per second, with that activation energy as E. The prefactor is assumed, and entropies and correlation are left out, so it may be off by a few powers of ten.", "at_100_C": {"easiest direction": {"r²SCAN": -38.4, "PBEsol": -41.7, "RPBE": -34.9, "spread": 6.8}, "perfect crystal": {"r²SCAN": -46.5, "PBEsol": -47.3, "RPBE": -45.5, "spread": 1.8}}, "at_400_C": {"easiest direction": {"r²SCAN": -15.3, "PBEsol": -17.1, "RPBE": -13.4, "spread": 3.7}, "perfect crystal": {"r²SCAN": -19.8, "PBEsol": -20.2, "RPBE": -19.2, "spread": 1.0}}}}, "structures": {"of": "Li in place of Ru, with one Ru vacancy, at the boundary, relaxed in r²SCAN", "cell_A": [[6.7603, -4.8633, 0.0], [6.7603, 4.8633, 0.0], [0.0, 0.0, 28.8611]], "boundary_at_z_A": 14.43, "symbols": "Ru Ru Ru Ru Ru Ru Ru Ru Ru Ru Ru Ru Ru Ru Ru Ru Ru Ru Ru Ru Ru Ru Ru Ru Ru Ru Ru Ru Ru Ru Ru Ru Ru Ru Ru Ru Ru Ru Ru Ru Ru Ru Ru Ru Ru Ru Ru Ru Ru Ru Ru Ru Ru Ru Ru Ru Ru Ru Ru Ru Ru Ru Ru Ru Ru Ru Ru Ru Ru Ru Ru Ru Ru Ru Ru Ru Ru Ru Ru Ru Ru Ru Ru Ru Ru Ru Ru Ru Ru Ru Ru Ru Ru Ru Ru Ru Ru Ru Ru Ru Ru Ru Ru Ru Ru Ru Ru Ru Ru Ru Ru Ru Ru Ru Ru Ru Ru Ru Ru Ru Ru Ru Ru Ru Ru Ru Ru Ru Ru Ru Ru Ru Ru Ru Ru Ru Ru Ru Li", "lowest_form_A": [[2.03, 2.2, 0.0], [0.68, 4.43, 0.0], [0.68, 0.77, 1.88], [0.68, 0.77, 26.98], [4.73, 2.2, 0.0], [3.38, 4.43, 0.0], [3.38, 0.77, 1.88], [3.38, 0.77, 26.98], [7.44, 2.2, 0.0], [6.08, 4.43, 0.0], [6.08, 0.77, 1.88], [6.08, 0.77, 26.98], [10.14, 2.2, 0.0], [8.79, 4.43, 0.0], [8.79, 0.77, 1.88], [8.79, 0.77, 26.98], [12.84, 2.2, 0.0], [11.49, 4.43, 0.0], [11.49, 0.77, 1.88], [11.49, 0.77, 26.98], [0.68, 3.35, 2.29], [2.03, 1.86, 3.99], [-0.68, 4.47, 4.31], [0.67, 2.98, 6.04], [2.02, 0.74, 6.38], [-0.68, 4.11, 8.1], [0.67, 1.86, 8.44], [2.03, 0.39, 10.16], [-0.7, 3.01, 10.5], [0.68, 1.52, 12.2], [0.67, 4.08, 12.57], [-0.64, 2.68, 14.43], [0.67, 4.08, 16.29], [0.68, 1.52, 16.66], [-0.7, 3.01, 18.36], [2.03, 0.39, 18.7], [0.67, 1.86, 20.42], [-0.68, 4.11, 20.76], [2.02, 0.74, 22.48], [0.67, 2.99, 22.83], [-0.68, 4.47, 24.56], [2.03, 1.86, 24.88], [0.68, 3.34, 26.58], [3.38, 3.35, 2.29], [4.73, 1.85, 3.99], [2.03, 4.47, 4.31], [3.38, 2.99, 6.04], [4.73, 0.74, 6.38], [2.03, 4.11, 8.09], [3.38, 1.86, 8.44], [4.72, 0.38, 10.16], [2.04, 2.98, 10.5], [3.36, 1.49, 12.29], [3.38, 4.08, 12.57], [2.05, 2.7, 14.43], [3.38, 4.08, 16.3], [3.36, 1.49, 16.57], [2.04, 2.98, 18.36], [4.72, 0.38, 18.7], [3.38, 1.86, 20.42], [2.03, 4.11, 20.77], [4.73, 0.74, 22.48], [3.38, 2.99, 22.82], [2.03, 4.47, 24.55], [4.73, 1.85, 24.88], [3.38, 3.34, 26.58], [6.08, 3.34, 2.28], [7.44, 1.86, 3.99], [4.73, 4.47, 4.31], [6.08, 2.98, 6.04], [7.43, 0.74, 6.39], [4.73, 4.11, 8.1], [6.08, 1.87, 8.44], [7.44, 0.38, 10.16], [4.73, 2.99, 10.52], [6.07, 1.5, 12.18], [6.07, 4.1, 12.55], [4.67, 2.66, 14.43], [6.04, 0.42, 14.43], [6.07, 4.1, 16.31], [6.07, 1.5, 16.68], [4.73, 2.99, 18.35], [7.44, 0.38, 18.7], [6.08, 1.87, 20.42], [4.73, 4.11, 20.76], [7.43, 0.74, 22.47], [6.08, 2.98, 22.83], [4.73, 4.47, 24.55], [7.44, 1.86, 24.87], [6.08, 3.34, 26.58], [8.79, 3.34, 2.28], [10.14, 1.86, 3.99], [7.44, 4.47, 4.31], [8.79, 2.98, 6.03], [10.14, 0.74, 6.39], [7.44, 4.12, 8.1], [8.79, 1.87, 8.43], [10.14, 0.38, 10.15], [7.45, 3.0, 10.51], [8.79, 1.5, 12.18], [8.8, 4.08, 12.54], [7.45, 2.66, 14.43], [8.78, 0.43, 14.43], [8.8, 4.08, 16.32], [8.79, 1.5, 16.69], [7.45, 3.0, 18.35], [10.14, 0.38, 18.71], [8.79, 1.87, 20.43], [7.43, 4.12, 20.77], [10.14, 0.74, 22.47], [8.79, 2.98, 22.83], [7.44, 4.47, 24.55], [10.14, 1.86, 24.87], [8.79, 3.34, 26.58], [11.49, 3.34, 2.28], [12.84, 1.85, 3.99], [10.14, 4.47, 4.31], [11.49, 2.98, 6.04], [12.84, 0.74, 6.38], [10.14, 4.12, 8.09], [11.49, 1.87, 8.44], [12.84, 0.38, 10.17], [10.12, 3.0, 10.49], [11.5, 1.5, 12.18], [11.48, 4.11, 12.57], [10.13, 2.69, 14.43], [11.51, 0.42, 14.43], [11.48, 4.11, 16.29], [11.5, 1.5, 16.69], [10.12, 3.0, 18.37], [12.84, 0.38, 18.69], [11.49, 1.87, 20.42], [10.14, 4.11, 20.77], [12.84, 0.74, 22.48], [11.49, 2.98, 22.83], [10.14, 4.47, 24.55], [12.84, 1.85, 24.88], [11.49, 3.34, 26.58], [0.77, 0.4, 14.43]], "top_of_the_easiest_route_A": [[2.03, 2.2, 0.0], [0.68, 4.43, 0.0], [0.68, 0.77, 1.88], [0.68, 0.77, 26.98], [4.73, 2.2, 0.0], [3.38, 4.43, 0.0], [3.38, 0.77, 1.88], [3.38, 0.77, 26.98], [7.44, 2.2, 0.0], [6.08, 4.43, 0.0], [6.08, 0.77, 1.88], [6.08, 0.77, 26.98], [10.14, 2.2, 0.0], [8.79, 4.43, 0.0], [8.79, 0.77, 1.88], [8.79, 0.77, 26.98], [12.84, 2.2, 0.0], [11.49, 4.43, 0.0], [11.49, 0.77, 1.88], [11.49, 0.77, 26.98], [0.67, 3.34, 2.28], [2.03, 1.85, 3.98], [-0.68, 4.47, 4.3], [0.68, 2.98, 6.02], [2.03, 0.74, 6.37], [-0.68, 4.1, 8.07], [0.66, 1.86, 8.43], [2.02, 0.37, 10.16], [-0.68, 3.0, 10.48], [0.7, 1.53, 12.16], [0.71, 4.03, 12.58], [-0.64, 2.68, 14.39], [0.66, 4.1, 16.26], [0.68, 1.54, 16.65], [-0.68, 2.99, 18.37], [2.02, 0.39, 18.72], [0.67, 1.87, 20.43], [-0.68, 4.12, 20.78], [2.03, 0.75, 22.49], [0.68, 2.99, 22.84], [-0.68, 4.47, 24.56], [2.03, 1.86, 24.88], [0.68, 3.35, 26.58], [3.38, 3.34, 2.28], [4.73, 1.85, 3.98], [2.03, 4.47, 4.3], [3.38, 2.98, 6.03], [4.73, 0.74, 6.37], [2.01, 4.11, 8.11], [3.38, 1.87, 8.43], [4.74, 0.37, 10.14], [2.02, 2.98, 10.48], [3.42, 1.5, 12.15], [3.43, 4.06, 12.54], [1.98, 2.66, 14.45], [3.35, 0.4, 14.41], [3.37, 4.12, 16.34], [3.36, 1.5, 16.7], [2.02, 3.0, 18.38], [4.73, 0.38, 18.71], [3.38, 1.87, 20.44], [2.03, 4.12, 20.78], [4.73, 0.75, 22.49], [3.38, 2.99, 22.84], [2.03, 4.47, 24.56], [4.73, 1.86, 24.88], [3.38, 3.34, 26.58], [6.08, 3.34, 2.28], [7.44, 1.85, 3.98], [4.73, 4.47, 4.3], [6.08, 2.99, 6.02], [7.43, 0.75, 6.37], [4.73, 4.11, 8.06], [6.08, 1.85, 8.43], [7.43, 0.37, 10.14], [4.72, 3.01, 10.41], [6.06, 2.79, 12.53], [4.68, 2.67, 14.64], [6.06, 0.51, 14.26], [6.08, 4.1, 16.35], [6.09, 1.5, 16.68], [4.75, 3.01, 18.39], [7.43, 0.38, 18.72], [6.08, 1.87, 20.44], [4.73, 4.12, 20.78], [7.44, 0.74, 22.49], [6.08, 2.99, 22.84], [4.73, 4.47, 24.56], [7.44, 1.86, 24.88], [6.08, 3.34, 26.58], [8.79, 3.34, 2.28], [10.14, 1.85, 3.98], [7.44, 4.47, 4.3], [8.79, 2.98, 6.03], [10.13, 0.74, 6.38], [7.43, 4.11, 8.06], [8.78, 1.87, 8.43], [10.14, 0.36, 10.15], [7.44, 3.02, 10.42], [8.73, 1.51, 12.16], [8.77, 4.04, 12.53], [7.52, 2.62, 14.56], [8.83, 0.4, 14.41], [8.8, 4.1, 16.34], [8.78, 1.5, 16.7], [7.43, 3.0, 18.39], [10.14, 0.38, 18.72], [8.79, 1.87, 20.44], [7.44, 4.12, 20.79], [10.14, 0.75, 22.49], [8.79, 2.99, 22.84], [7.44, 4.47, 24.56], [10.14, 1.86, 24.88], [8.79, 3.34, 26.58], [11.49, 3.34, 2.28], [12.84, 1.85, 3.98], [10.14, 4.47, 4.3], [11.49, 2.98, 6.03], [12.84, 0.74, 6.37], [10.16, 4.11, 8.11], [11.5, 1.86, 8.43], [12.84, 0.38, 10.2], [10.13, 2.99, 10.49], [11.51, 1.49, 12.15], [11.45, 4.02, 12.57], [10.14, 2.66, 14.47], [11.55, 0.38, 14.38], [11.5, 4.13, 16.29], [11.5, 1.51, 16.66], [10.14, 3.01, 18.37], [12.84, 0.39, 18.72], [11.49, 1.88, 20.44], [10.14, 4.12, 20.77], [12.84, 0.74, 22.49], [11.49, 2.99, 22.84], [10.14, 4.47, 24.56], [12.84, 1.86, 24.88], [11.49, 3.34, 26.58], [0.62, 0.32, 14.36]]}, "run_times": ["search for forms and paths on the learned potential PET-MAD, 21 runs (95 to 141 atoms): 2 to 408 s each on 8 vCPUs (AMD EPYC, Intel Xeon).", "search for forms and paths on the learned potential PET-MAD, 2 runs (139 to 141 atoms): 890 to 1,031 s each on 16 vCPUs (AMD EPYC, Intel Xeon).", "force constants on the learned potential PET-MAD, from which DFT's optimiser starts, 16 runs (139 to 141 atoms): 29 to 195 s each on 8 vCPUs (AMD EPYC, Intel Xeon).", "r²SCAN relaxations of forms, paths and saddles in the DFT code, 17 runs (139 to 141 atoms): 18 to 108 s each on one H100.", "r²SCAN single point, with a search for lower electronic states, in the DFT code, 19 runs (139 to 141 atoms): 47 to 70 s each on one H100.", "PBEsol stresses of the perfect crystal, for its lattice, in the DFT code (2 atoms): 13 s on 16 vCPUs (AMD EPYC).", "PBEsol single point, with a search for lower electronic states, in the DFT code, 8 runs (139 to 141 atoms): 22 to 28 s each on one H100.", "RPBE stresses of the perfect crystal, for its lattice, in the DFT code (2 atoms): 13 s on 16 vCPUs (AMD EPYC).", "RPBE single point, with a search for lower electronic states, in the DFT code, 8 runs (139 to 141 atoms): 23 to 34 s each on one H100.", "r²SCAN single point, with a search for lower electronic states, in the DFT code (140 atoms): 725 s on 16 vCPUs (AMD EPYC).", "PBEsol single point, with a search for lower electronic states, in the DFT code (140 atoms): 348 s on 16 vCPUs (AMD EPYC).", "RPBE single point, with a search for lower electronic states, in the DFT code (140 atoms): 343 s on 16 vCPUs (AMD EPYC).", "r²SCAN relaxations of forms, paths and saddles in the DFT code, 12 runs (95 to 97 atoms): 224 to 643 s each on 8 vCPUs (AMD EPYC 9755).", "r²SCAN single point, with a search for lower electronic states, in the DFT code, 9 runs (95 to 97 atoms): 676 to 1,636 s each on 8 vCPUs (AMD EPYC, AMD EPYC 9755).", "PBEsol single point, with a search for lower electronic states, in the DFT code, 7 runs (95 to 97 atoms): 238 to 527 s each on 8 vCPUs (AMD EPYC, AMD EPYC 9755).", "RPBE single point, with a search for lower electronic states, in the DFT code, 7 runs (95 to 97 atoms): 251 to 554 s each on 8 vCPUs (AMD EPYC, AMD EPYC 9755)."]}